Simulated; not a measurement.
{"formula": "Cu6SnWSe8", "space_group": "F-43m", "property": "band gap", "method": {"name": "HSE06, without phonons or spin–orbit coupling, but for the values that name the coupling", "program": "dft", "known_error": "In our tests on nine compounds of Cu with an early transition metal, HSE06 was usually too wide, by 0.3 eV on average, and in two such oxides of Ag it was within 0.25."}, "notes": ["Whether the gap is direct is left open, since the calculated cell is nearly 8 copies of a smaller one, whose bands it folds together.", "The change that spin–orbit coupling makes to the gap is from HSE06 made self-consistent with it.", "The remaining notes are on the crystal's structure and ground state.", "The ground state's band edges weren't searched for again with spin–orbit coupling, so its gap with that may be too wide. The ground state's two gaps alone don't show whether spin–orbit coupling has inverted the bands."], "structure": {"cell": {"a": 11.293}, "sites": [["Cu", "24f", 0.2468, 0, 0], ["Sn", "4c", 0.25, 0.25, 0.25], ["W", "4a", 0, 0, 0], ["Se", "16e", 0.3816, 0.3816, 0.3816], ["Se", "16e", 0.8775, 0.8775, 0.8775]], "relaxed_in": "r²SCAN", "starting_structure": "a calculated one from the Open Quantum Materials Database"}, "values": {"band_gap_eV": 1.06, "gap_type": null, "least_direct_gap_eV": null, "band_gap_with_spin_orbit_eV": 0.99}, "ground_state": {"method": "r²SCAN", "program": "dft", "energy_above_hull_meV_per_atom": 0, "band_gap_eV": 0.38, "band_gap_with_spin_orbit_eV": 0.35, "magnetic_order": "none"}, "run_times": {"this_property": ["HSE06 single point, 2 runs (16 atoms): 23 s (3×3×3 k-mesh) and 47 s (4×4×4 k-mesh) on 16 vCPUs (AMD EPYC).", "HSE06+SOC single point (16 atoms, 3×3×3 k-mesh): 2.1 min on 32 vCPUs (AMD EPYC).", "Together these used 85 vCPU-minutes."]}}